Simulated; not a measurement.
{"formula": "Pd2Au2Zn5", "space_group": "P-1", "property": "plasma frequency and Fermi velocity", "method": {"name": "r²SCAN", "program": "The DFT code and BoltzTraP2 26.3.1", "known_error": "In our tests on 28 metals, its plasma frequencies missed the measured ones by 13% in the median and were mostly too high, most of all in the magnets Fe and FeSn, at 1.7 and 2.6 times the measured."}, "notes": ["BoltzTraP2 interpolated the bands from 6554 irreducible k-points. The sums over the Fermi surface are at 300 K, without spin–orbit coupling. The plasma frequency is Drude's, unscreened. All electrons are taken to have one mean free path λ, which isn't calculated. Correlations that make electrons heavier are left out."], "structure": {"cell": {"a": 4.734, "b": 4.849, "c": 6.202, "alpha": 83.56, "beta": 73.96, "gamma": 78.75}, "sites": [["Pd", "2i", 0.164, 0.1864, 0.5739], ["Au", "2i", 0.2271, 0.4141, 0.1214], ["Zn", "1a", 0, 0, 0], ["Zn", "2i", 0.3178, 0.6542, 0.6601], ["Zn", "2i", 0.4094, 0.8715, 0.2306]], "relaxed_in": "r²SCAN", "starting_structure": "a calculated one from the Alexandria database"}, "values": {"plasma_frequency_eV": 6.53, "rms_fermi_velocity_1e5_m_per_s": 9.49, "resistivity_times_mean_free_path_1e-16_ohm_m2": 11.8, "lowest_plasma_frequency_eV": 6.31, "highest_plasma_frequency_eV": 6.78, "resistivity_times_mean_free_path_along_best_axis_1e-16_ohm_m2": 11.3, "resistivity_times_mean_free_path_along_worst_axis_1e-16_ohm_m2": 12.3}, "ground_state": {"method": "r²SCAN", "program": "dft", "energy_above_hull_meV_per_atom": 42, "magnetic_order": "none"}, "notes_on_the_results": {"notes": ["The plasma frequency is 6.78 eV at 17° from [111], 6.49 at 18° from [01−1] and 6.31 at 20° from [1−1−1], with a root mean square of 6.53. On their own k-mesh, these sums have 0.27 states per eV and atom at the Fermi level.", "The resistivity times λ is 11.3 × 10⁻¹⁶ Ω m² at 20° from [110], 11.7 at 15° from [1−10] and 12.3 at 18° from the normal to the ab plane, with a harmonic mean of 11.8."]}, "run_times": {"this_property": ["r²SCAN single point with band energies, 12 runs (9 atoms, 360 k-points): from 15 s (bands at 1,311 k-points) to 31 s (bands at 320 k-points) on 16 vCPUs (AMD EPYC), summing to 4.7 min.", "BoltzTraP2, band interpolation and Boltzmann transport, 3 runs (9 atoms, 6 bands): from 10 s (304 irreducible k-points) to 22 s (2,341 irreducible k-points) on 4 vCPUs (AMD EPYC), summing to 42 s.", "BoltzTraP2, band interpolation and Boltzmann transport (9 atoms, 6 bands, 6,554 irreducible k-points): 99 s on 32 vCPUs (AMD EPYC).", "Together these used 2.2 vCPU-hours."]}}